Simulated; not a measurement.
{"formula": "Cd4Te3Se", "space_group": "R3m", "property": "relaxed structure and formation energy", "method": {"name": "r²SCAN+rVV10", "program": "dft", "known_error": "On compounds with a large volume per atom in our tests, it missed measured formation enthalpies by 0.06 eV per atom and volumes by 1.7% on average. Its competing phases and elements may have used one too. Put on one zero, their energies agreed within 0.13 meV per atom in nine of ten, but about one magnetic run in fifty ended in another state."}, "notes": ["A learned potential took the relaxation's first steps, and DFT finished it. No distortion of lower symmetry was looked for, except any that an order of spins or orbitals brings, so the crystal may be unstable against one.", "The values with spin–orbit coupling rest on a further run, with no atom moved. All the others leave it out.", "The hull is built from a list of measured and predicted phases of these elements, in the same method. Most of those were relaxed by a learned potential and then loosely by DFT, which in a few left the potential's cell as it was.", "A label such as Cd1 counts that element's sites, in the structure's order.", "The formation energy is relative to hcp Cd, trigonal Te and trigonal Se.", "The relaxed crystal is itself among the listed phases, one from the Materials Project.", "Without spin–orbit coupling, a narrow gap in r²SCAN+rVV10 of a compound of Sb, Te, Hg or Tl can be too wide as well as too narrow.", "With spin–orbit coupling a gap in r²SCAN+rVV10 is usually too narrow, so it needn't be nearer the real one than the gap without."], "structure": {"cell": {"a": 4.536, "c": 44.43}, "sites": [["Cd", "3a", 0, 0, 0], ["Cd", "3a", 0, 0, 0.2473], ["Cd", "3a", 0, 0, 0.4948], ["Cd", "3a", 0, 0, 0.7424], ["Te", "3a", 0, 0, 0.184], ["Te", "3a", 0, 0, 0.4315], ["Te", "3a", 0, 0, 0.9364], ["Se", "3a", 0, 0, 0.6829]], "relaxed_in": "r²SCAN+rVV10", "before_relaxation": {"source": "a calculated one from the Alexandria database", "space_group": "R3m", "cell": {"a": 4.609, "c": 45.027}, "sites": [["Cd", "3a", 0, 0, 0], ["Cd", "3a", 0, 0, 0.2475], ["Cd", "3a", 0, 0, 0.4952], ["Cd", "3a", 0, 0, 0.743], ["Te", "3a", 0, 0, 0.1842], ["Te", "3a", 0, 0, 0.4319], ["Te", "3a", 0, 0, 0.9364], ["Se", "3a", 0, 0, 0.6833]]}}, "values": {"formation_energy_eV_per_atom": -0.555, "energy_above_hull_meV_per_atom": 14, "cohesive_energy_eV_per_atom": 2.5, "band_gap_eV": 0.78, "gap_is_direct": true, "least_direct_gap_eV": 0.78, "density_g_per_cm3": 5.74, "volume_Å3_per_atom": 32.98, "magnetic_order": "none", "formation_energy_with_spin_orbit_eV_per_atom": -0.549, "band_gap_with_spin_orbit_eV": 0.52, "least_direct_gap_with_spin_orbit_eV": 0.52, "dimensions_of_bonding": 3, "is_polar": true, "nearest_neighbours_Å": {"Cd–Se": 2.64, "Cd–Te": 2.8}, "neighbours": {"Cd1": "3 Se at 2.72 Å and 1 Te at 2.83 Å [CdSe₃Te tetrahedron, angles 105 to 113°]", "Cd2 and Cd3": "4 Te at 2.80 to 2.81 Å [CdTe₄ tetrahedron]", "Cd4": "1 Se at 2.64 Å and 3 Te at 2.80 Å [CdSeTe₃ tetrahedron]", "Te1, Te2 and Te3": "4 Cd at 2.80 to 2.83 Å", "Se": "4 Cd (1 at 2.64 and 3 at 2.72 Å)"}, "lowest_mixture_of_other_formulas": [{"formula": "CdTe", "space_group": "F-43m", "share_of_atoms": 0.75, "formation_energy_eV_per_atom": -0.517, "structure_is_from": "the Materials Project"}, {"formula": "CdSe", "space_group": "P6_3mc", "share_of_atoms": 0.25, "formation_energy_eV_per_atom": -0.726, "structure_is_from": "the Materials Project"}], "energy_above_that_mixture_meV_per_atom": 14}, "notes_on_the_results": {"notes": ["Through its 1 Te and 3 Se, Cd1 shares corners with 12 Cd (Cd–Se/Te–Cd 105 to 113°). Through their 4 Te, Cd2 and Cd3 each share corners with 12 Cd (Cd–Te–Cd 108 to 111°). Through its 3 Te and 1 Se, Cd4 shares corners with 12 Cd (Cd–Se/Te–Cd 105 to 111°).", "Another structure of this formula, one from the Materials Project in space group Pmm2, lies 6 meV per atom below the crystal. That structure has a formation energy of −0.561 eV per atom and 33.0 Å³ per atom, and is listed with 8 atoms in its primitive cell. On its own mesh of k-points, that structure's gap is 1.0 eV in r²SCAN+rVV10 (a full calculation, which looks between those k-points, may find it up to 1 eV narrower, or closed).", "No moments survive from a start with parallel spins.", "The band gap is direct, at Γ."]}, "run_times": {"relaxation_and_ground_state": ["The learned potential PET-MAD, first guess at the structure, which DFT may not use (8 atoms): 14 s on 4 vCPUs (AMD EPYC).", "r²SCAN+rVV10 single point, 3 runs (8 atoms): from 9 s (64 k-points) to 12 s (128 k-points) on 4 vCPUs (AMD EPYC), summing to 33 s.", "r²SCAN+rVV10 relaxation (8 atoms, 100 k-points, 5 steps): 8 s on 16 vCPUs (AMD EPYC).", "r²SCAN+rVV10 single point with band energies (8 atoms, 100 k-points, bands at 59 k-points): 11 s on 16 vCPUs (AMD EPYC).", "r²SCAN+rVV10 single point with band energies (8 atoms, 100 k-points, bands at 3 k-points): 11 s on 4 vCPUs (AMD EPYC).", "r²SCAN+rVV10+SOC single point with band energies, 2 runs (8 atoms, 64 k-points): 13 s (bands at 6 k-points) and 18 s (with a search for the band edges over many further k-points) on 16 vCPUs (AMD EPYC).", "Together these used 17 vCPU-minutes."]}}